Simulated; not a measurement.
{"series": "Crystals in Pnma with 4 Ca, 4 Pt and 4 X in the primitive cell: Hall coefficients", "what_changes": "the element X, and at times its site or the structure's type", "about": "These values are gathered from the members' own records, and the series may have further members that aren't given here. A pair of members is compared in the methods that have both. The methods disagree on it if two put it in opposite orders, each by more than any stated margin, and it's otherwise too close to tell if one is within that margin. Signs are counted likewise. A percentage is null where the mean size is within the margin. Agreement between methods doesn't show that they're right.", "quantities": [{"quantity": "the mean weak-field Hall coefficient at 295 K, for equal mean free paths, in 1e-10 m³/C", "methods_and_checks": ["Plane-wave PAW DFT, on perfect crystals at zero pressure, some of which may really be disordered, or stable only at another pressure or temperature. The main method is r²SCAN. Every method takes the main one's 0 K lattice. The transport is semiclassical, and the scattering isn't calculated: all states are assumed to have equal paths. The mean is a third of the Hall tensor's trace, and is negative for electrons. Our Hall coefficients missed their lab check, which was fixed beforehand for equal paths. In 15 nonmagnetic compounds at room temperature, two of them silicides and none an aluminide, the main method's differed from the measured ones by a median 59%, with one sign wrong, and 5 of 14 elements' signs were wrong too. For equal times the compounds' differed by 57%, with no sign wrong. With the phonons' own scattering they differed by 39%, with no sign wrong, in the 14 that gave a value. Most of the measurements are of films or were read off figures, and three doubtful ones were left out. Other studies of three of our worst misses, which we looked for only afterwards, differ from those used by up to tenfold and lie nearer to ours, so these figures may overstate our errors up to twofold."], "members": [{"member": "CaPtAl (Pnma)", "note": "In HSE06 the program warned of a possible lower state, with a gap or unpaired spins, though true metals can get that warning too. None was searched for. The mean Hall coefficient's sign depends on the scattering: r²SCAN's for equal paths is the opposite of that for equal times, and so may be wrong. In r²SCAN its bands' parts of the mean Hall coefficient for equal paths nearly cancel, so unequal scattering could change even its sign. In r²SCAN its ρλ differs 3.4-fold between directions, so a polycrystal's Hall coefficient can lie far from this mean.", "r²SCAN": -0.516, "PBEsol": -0.382, "LAK": -0.619, "HSE06": -0.474, "r²SCAN with spin–orbit coupling": -0.627}, {"member": "CaPtSi (Pnma)", "note": "In HSE06 the program warned of a possible lower state, with a gap or unpaired spins, though true metals can get that warning too. None was searched for. For a field along at least one axis, the Hall coefficient's sign depends on the scattering. In r²SCAN its bands' parts of the mean Hall coefficient for equal paths nearly cancel, so unequal scattering could change even its sign.", "r²SCAN": 0.031, "PBEsol": -0.139, "LAK": 0.113, "HSE06": -0.208, "r²SCAN with spin–orbit coupling": 0.263}, {"member": "CaPtGa (Pnma)", "note": "In HSE06 the program warned of a possible lower state, with a gap or unpaired spins, though true metals can get that warning too. None was searched for. The mean Hall coefficient's sign depends on the scattering: r²SCAN's for equal paths is the opposite of that for equal times, and so may be wrong. In r²SCAN its bands' parts of the mean Hall coefficient for equal paths nearly cancel, so unequal scattering could change even its sign. In r²SCAN its ρλ differs 2.2-fold between directions, so a polycrystal's Hall coefficient can lie far from this mean.", "r²SCAN": -0.152, "PBEsol": -0.129, "LAK": -0.191, "HSE06": -0.115, "r²SCAN with spin–orbit coupling": -1.33}, {"member": "CaPtGe (Pnma)", "note": "In HSE06 the program warned of a possible lower state, with a gap or unpaired spins, though true metals can get that warning too. None was searched for. For a field along at least one axis, the Hall coefficient's sign depends on the scattering. In r²SCAN its bands' parts of the mean Hall coefficient for equal paths nearly cancel, so unequal scattering could change even its sign.", "r²SCAN": 0.448, "PBEsol": 0.151, "LAK": 0.527, "HSE06": 0.225, "r²SCAN with spin–orbit coupling": 0.41}, {"member": "CaPtCd (Pnma)", "note": "In r²SCAN its bands' parts of the mean Hall coefficient for equal paths nearly cancel, so unequal scattering could change even its sign.", "r²SCAN": -1.53, "PBEsol": -1.39, "LAK": -1.43, "HSE06": -1.49, "r²SCAN with spin–orbit coupling": -1.03}, {"member": "CaPtIn (Pnma)", "note": "In HSE06 the program warned of a possible lower state, with a gap or unpaired spins, though true metals can get that warning too. None was searched for. In r²SCAN its ρλ differs 2-fold between directions, so a polycrystal's Hall coefficient can lie far from this mean.", "r²SCAN": 0.927, "PBEsol": 0.908, "LAK": 0.802, "HSE06": 1.21, "r²SCAN with spin–orbit coupling": 1.33}, {"member": "CaPtSn (Pnma)", "note": "In HSE06 the program warned of a possible lower state, with a gap or unpaired spins, though true metals can get that warning too. None was searched for. The mean Hall coefficient's sign depends on the scattering: r²SCAN's for equal paths is the opposite of that for equal times, and so may be wrong. In r²SCAN its bands' parts of the mean Hall coefficient for equal paths nearly cancel, so unequal scattering could change even its sign.", "r²SCAN": -1.32, "PBEsol": -1.48, "LAK": -1.45, "HSE06": -2.01, "r²SCAN with spin–orbit coupling": -0.895}, {"member": "CaPtSb (Pnma)", "note": "For a field along at least one axis, the Hall coefficient's sign depends on the scattering. In r²SCAN its ρλ differs 2.2-fold between directions, so a polycrystal's Hall coefficient can lie far from this mean.", "r²SCAN": 2.23, "PBEsol": 2.1, "LAK": 2.27, "HSE06": 2.42, "r²SCAN with spin–orbit coupling": 2.03}], "agreement": {"margin": 0.05, "all methods": {"on_each_member's_sign": {"agree": 7, "disagree": 1}, "on_each_pair's_order": {"agree": 23, "disagree": 5}}, "PBEsol against r²SCAN": {"on_each_member's_sign": {"agree": 7, "disagree": 0, "too_close_to_tell": 1}, "on_each_pair's_order": {"agree": 26, "disagree": 1, "too_close_to_tell": 1}, "mean_difference": -0.0599, "mean_absolute_difference_as_percent_of_the_mean_size": 15.0, "mean_absolute_difference_in_changes_between_members_as_percent_of_their_mean_size": 12.9}, "LAK against r²SCAN": {"on_each_member's_sign": {"agree": 7, "disagree": 0, "too_close_to_tell": 1}, "on_each_pair's_order": {"agree": 27, "disagree": 0, "too_close_to_tell": 1}, "mean_difference": -0.012, "mean_absolute_difference_as_percent_of_the_mean_size": 9.8, "mean_absolute_difference_in_changes_between_members_as_percent_of_their_mean_size": 8.0}, "HSE06 against r²SCAN": {"on_each_member's_sign": {"agree": 7, "disagree": 0, "too_close_to_tell": 1}, "on_each_pair's_order": {"agree": 26, "disagree": 2}, "mean_difference": -0.07, "mean_absolute_difference_as_percent_of_the_mean_size": 24.4, "mean_absolute_difference_in_changes_between_members_as_percent_of_their_mean_size": 24.0}, "r²SCAN with spin–orbit coupling against r²SCAN": {"on_each_member's_sign": {"agree": 7, "disagree": 0, "too_close_to_tell": 1}, "on_each_pair's_order": {"agree": 25, "disagree": 3}, "mean_difference": 0.00412, "mean_absolute_difference_as_percent_of_the_mean_size": 43.2, "mean_absolute_difference_in_changes_between_members_as_percent_of_their_mean_size": 41.1}}}, {"quantity": "the mean weak-field Hall coefficient at 295 K, for equal relaxation times, in 1e-10 m³/C", "methods_and_checks": ["Plane-wave PAW DFT, on perfect crystals at zero pressure, some of which may really be disordered, or stable only at another pressure or temperature. The main method is r²SCAN. Every method takes the main one's 0 K lattice. The transport is semiclassical, and the scattering isn't calculated: all states are assumed to have equal times. The mean is a third of the Hall tensor's trace, and is negative for electrons. Our Hall coefficients missed their lab check, which was fixed beforehand for equal paths. In 15 nonmagnetic compounds at room temperature, two of them silicides and none an aluminide, the main method's differed from the measured ones by a median 59%, with one sign wrong, and 5 of 14 elements' signs were wrong too. For equal times the compounds' differed by 57%, with no sign wrong. With the phonons' own scattering they differed by 39%, with no sign wrong, in the 14 that gave a value. Most of the measurements are of films or were read off figures, and three doubtful ones were left out. Other studies of three of our worst misses, which we looked for only afterwards, differ from those used by up to tenfold and lie nearer to ours, so these figures may overstate our errors up to twofold."], "members": [{"member": "CaPtAl (Pnma)", "note": "In HSE06 the program warned of a possible lower state, with a gap or unpaired spins, though true metals can get that warning too. None was searched for. The mean Hall coefficient's sign depends on the scattering: r²SCAN's for equal paths is the opposite of that for equal times, and so may be wrong. In r²SCAN its bands' parts of the mean Hall coefficient for equal paths nearly cancel, so unequal scattering could change even its sign. In r²SCAN its ρλ differs 3.4-fold between directions, so a polycrystal's Hall coefficient can lie far from this mean.", "r²SCAN": 2.1, "PBEsol": 2.26, "LAK": 1.93, "HSE06": 2.16, "r²SCAN with spin–orbit coupling": -0.269}, {"member": "CaPtSi (Pnma)", "note": "In HSE06 the program warned of a possible lower state, with a gap or unpaired spins, though true metals can get that warning too. None was searched for. For a field along at least one axis, the Hall coefficient's sign depends on the scattering. In r²SCAN its bands' parts of the mean Hall coefficient for equal paths nearly cancel, so unequal scattering could change even its sign.", "r²SCAN": 0.851, "PBEsol": 0.697, "LAK": 0.924, "HSE06": 0.805, "r²SCAN with spin–orbit coupling": 0.569}, {"member": "CaPtGa (Pnma)", "note": "In HSE06 the program warned of a possible lower state, with a gap or unpaired spins, though true metals can get that warning too. None was searched for. The mean Hall coefficient's sign depends on the scattering: r²SCAN's for equal paths is the opposite of that for equal times, and so may be wrong. In r²SCAN its bands' parts of the mean Hall coefficient for equal paths nearly cancel, so unequal scattering could change even its sign. In r²SCAN its ρλ differs 2.2-fold between directions, so a polycrystal's Hall coefficient can lie far from this mean.", "r²SCAN": 0.725, "PBEsol": 0.813, "LAK": 0.856, "HSE06": 0.789, "r²SCAN with spin–orbit coupling": -0.228}, {"member": "CaPtGe (Pnma)", "note": "In HSE06 the program warned of a possible lower state, with a gap or unpaired spins, though true metals can get that warning too. None was searched for. For a field along at least one axis, the Hall coefficient's sign depends on the scattering. In r²SCAN its bands' parts of the mean Hall coefficient for equal paths nearly cancel, so unequal scattering could change even its sign.", "r²SCAN": 1.57, "PBEsol": 1.38, "LAK": 1.72, "HSE06": 1.25, "r²SCAN with spin–orbit coupling": 1.47}, {"member": "CaPtCd (Pnma)", "note": "In r²SCAN its bands' parts of the mean Hall coefficient for equal paths nearly cancel, so unequal scattering could change even its sign.", "r²SCAN": -0.314, "PBEsol": -0.314, "LAK": -0.298, "HSE06": -0.27, "r²SCAN with spin–orbit coupling": -0.205}, {"member": "CaPtIn (Pnma)", "note": "In HSE06 the program warned of a possible lower state, with a gap or unpaired spins, though true metals can get that warning too. None was searched for. In r²SCAN its ρλ differs 2-fold between directions, so a polycrystal's Hall coefficient can lie far from this mean.", "r²SCAN": 2.42, "PBEsol": 2.53, "LAK": 2.55, "HSE06": 2.53, "r²SCAN with spin–orbit coupling": 3.01}, {"member": "CaPtSn (Pnma)", "note": "In HSE06 the program warned of a possible lower state, with a gap or unpaired spins, though true metals can get that warning too. None was searched for. The mean Hall coefficient's sign depends on the scattering: r²SCAN's for equal paths is the opposite of that for equal times, and so may be wrong. In r²SCAN its bands' parts of the mean Hall coefficient for equal paths nearly cancel, so unequal scattering could change even its sign.", "r²SCAN": 0.441, "PBEsol": 0.301, "LAK": 0.441, "HSE06": -0.121, "r²SCAN with spin–orbit coupling": -0.165}, {"member": "CaPtSb (Pnma)", "note": "For a field along at least one axis, the Hall coefficient's sign depends on the scattering. In r²SCAN its ρλ differs 2.2-fold between directions, so a polycrystal's Hall coefficient can lie far from this mean.", "r²SCAN": 4.04, "PBEsol": 3.65, "LAK": 4.58, "HSE06": 4.25, "r²SCAN with spin–orbit coupling": 4.58}], "agreement": {"margin": 0.05, "all methods": {"on_each_member's_sign": {"agree": 5, "disagree": 3}, "on_each_pair's_order": {"agree": 19, "disagree": 6, "too_close_to_tell": 3}}, "PBEsol against r²SCAN": {"on_each_member's_sign": {"agree": 8, "disagree": 0}, "on_each_pair's_order": {"agree": 27, "disagree": 1}, "mean_difference": -0.0645, "mean_absolute_difference_as_percent_of_the_mean_size": 9.9, "mean_absolute_difference_in_changes_between_members_as_percent_of_their_mean_size": 13.7}, "LAK against r²SCAN": {"on_each_member's_sign": {"agree": 8, "disagree": 0}, "on_each_pair's_order": {"agree": 28, "disagree": 0}, "mean_difference": 0.109, "mean_absolute_difference_as_percent_of_the_mean_size": 9.7, "mean_absolute_difference_in_changes_between_members_as_percent_of_their_mean_size": 13.5}, "HSE06 against r²SCAN": {"on_each_member's_sign": {"agree": 7, "disagree": 1}, "on_each_pair's_order": {"agree": 27, "disagree": 0, "too_close_to_tell": 1}, "mean_difference": -0.055, "mean_absolute_difference_as_percent_of_the_mean_size": 11.4, "mean_absolute_difference_in_changes_between_members_as_percent_of_their_mean_size": 17.5}, "r²SCAN with spin–orbit coupling against r²SCAN": {"on_each_member's_sign": {"agree": 5, "disagree": 3}, "on_each_pair's_order": {"agree": 20, "disagree": 5, "too_close_to_tell": 3}, "mean_difference": -0.384, "mean_absolute_difference_as_percent_of_the_mean_size": 44.5, "mean_absolute_difference_in_changes_between_members_as_percent_of_their_mean_size": 67.5}}}, {"quantity": "the transverse magnetoresistance at 295 K, in 10 T and for a path of 10 nm, in %", "methods_and_checks": ["Plane-wave PAW DFT, on perfect crystals at zero pressure, some of which may really be disordered, or stable only at another pressure or temperature. The main method is r²SCAN. Every method takes the main one's 0 K lattice. The transport is semiclassical, and the scattering isn't calculated: all states are assumed to have equal paths. It's a mean over three axes at right angles, and has no lab check."], "members": [{"member": "CaPtAl (Pnma)", "note": "In HSE06 the program warned of a possible lower state, with a gap or unpaired spins, though true metals can get that warning too. None was searched for.", "r²SCAN": 3.1, "PBEsol": 3.1, "LAK": 3.2, "HSE06": 3.2, "r²SCAN with spin–orbit coupling": 2.8}, {"member": "CaPtSi (Pnma)", "note": "In HSE06 the program warned of a possible lower state, with a gap or unpaired spins, though true metals can get that warning too. None was searched for.", "r²SCAN": 1.7, "PBEsol": 1.8, "LAK": 1.7, "HSE06": 1.7, "r²SCAN with spin–orbit coupling": 2.2}, {"member": "CaPtGa (Pnma)", "note": "In HSE06 the program warned of a possible lower state, with a gap or unpaired spins, though true metals can get that warning too. None was searched for.", "r²SCAN": 4.0, "PBEsol": 4.0, "LAK": 4.0, "HSE06": 4.2, "r²SCAN with spin–orbit coupling": 3.3}, {"member": "CaPtGe (Pnma)", "note": "In HSE06 the program warned of a possible lower state, with a gap or unpaired spins, though true metals can get that warning too. None was searched for.", "r²SCAN": 2.2, "PBEsol": 2.2, "LAK": 2.1, "HSE06": 2.1, "r²SCAN with spin–orbit coupling": 2.5}, {"member": "CaPtCd (Pnma)", "r²SCAN": 2.8, "PBEsol": 2.9, "LAK": 2.9, "HSE06": 2.9, "r²SCAN with spin–orbit coupling": 3.6}, {"member": "CaPtIn (Pnma)", "note": "In HSE06 the program warned of a possible lower state, with a gap or unpaired spins, though true metals can get that warning too. None was searched for.", "r²SCAN": 3.1, "PBEsol": 3.0, "LAK": 3.1, "HSE06": 3.2, "r²SCAN with spin–orbit coupling": 2.6}, {"member": "CaPtSn (Pnma)", "note": "In HSE06 the program warned of a possible lower state, with a gap or unpaired spins, though true metals can get that warning too. None was searched for.", "r²SCAN": 1.9, "PBEsol": 2.1, "LAK": 1.9, "HSE06": 1.7, "r²SCAN with spin–orbit coupling": 2.0}, {"member": "CaPtSb (Pnma)", "r²SCAN": 2.0, "PBEsol": 2.0, "LAK": 2.0, "HSE06": 1.8, "r²SCAN with spin–orbit coupling": 2.9}], "agreement": {"margin": 0.01, "all methods": {"on_each_member's_sign": {"agree": 8, "disagree": 0}, "on_each_pair's_order": {"agree": 19, "disagree": 8, "too_close_to_tell": 1}}, "PBEsol against r²SCAN": {"on_each_member's_sign": {"agree": 8, "disagree": 0}, "on_each_pair's_order": {"agree": 26, "disagree": 1, "too_close_to_tell": 1}, "mean_difference": 0.0375, "mean_absolute_difference_as_percent_of_the_mean_size": 2.4, "mean_absolute_difference_in_changes_between_members_as_percent_of_their_mean_size": 11.2}, "LAK against r²SCAN": {"on_each_member's_sign": {"agree": 8, "disagree": 0}, "on_each_pair's_order": {"agree": 27, "disagree": 0, "too_close_to_tell": 1}, "mean_difference": 0.0125, "mean_absolute_difference_as_percent_of_the_mean_size": 1.4, "mean_absolute_difference_in_changes_between_members_as_percent_of_their_mean_size": 7.3}, "HSE06 against r²SCAN": {"on_each_member's_sign": {"agree": 8, "disagree": 0}, "on_each_pair's_order": {"agree": 26, "disagree": 0, "too_close_to_tell": 2}, "mean_difference": 0.0, "mean_absolute_difference_as_percent_of_the_mean_size": 4.8, "mean_absolute_difference_in_changes_between_members_as_percent_of_their_mean_size": 19.2}, "r²SCAN with spin–orbit coupling against r²SCAN": {"on_each_member's_sign": {"agree": 8, "disagree": 0}, "on_each_pair's_order": {"agree": 20, "disagree": 7, "too_close_to_tell": 1}, "mean_difference": 0.137, "mean_absolute_difference_as_percent_of_the_mean_size": 19.7, "mean_absolute_difference_in_changes_between_members_as_percent_of_their_mean_size": 78.1}}}]}